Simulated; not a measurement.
{"formula": "Cu3ZnV4O14", "space_group": "P1", "property": "magnetic ground state among collinear orders", "method": {"name": "r²SCAN+U (U = 3 eV on Cu and 1 eV on V)", "program": "dft", "known_error": "It can choose the wrong order, or give one to a crystal that really has none, and on three antiferromagnets of divalent Cu in our tests, r²SCAN with a U made the strongest coupling 1.3 to 1.9 times the measured one. Its competing phases and elements may have used one too. Put on one zero, their energies agreed within 0.13 meV per atom in nine of ten, but about one magnetic run in fifty ended in another state."}, "notes": ["The moments are spins alone, and a site's is that within a sphere whose radius is about 0.4 of its atom's shortest bond.", "A label such as Cu1 counts that element's sites, in the structure's order.", "In our tests on ten oxides and oxychlorides of divalent Cu, the gap in r²SCAN with a U missed measured ones by 0.4 eV on average, and was from 1.0 too narrow to 0.4 too wide."], "caution": "Some of these results are doubtful; see the notes after them.", "structure": {"cell": {"a": 5.518, "b": 5.606, "c": 10.113, "alpha": 104.18, "beta": 103.31, "gamma": 93.01}, "sites": [["Cu", "1a", 0, 0, 0], ["Cu", "1a", 0.1501, 0.8484, 0.5002], ["Cu", "1a", 0.6236, 0.6119, 0.5288], ["Zn", "1a", 0.7957, 0.4948, 0.036], ["V", "1a", 0.3804, 0.7697, 0.2226], ["V", "1a", 0.3826, 0.6803, 0.8003], ["V", "1a", 0.8471, 0.2301, 0.303], ["V", "1a", 0.9337, 0.2273, 0.7266], ["O", "1a", 0.0431, 0.0716, 0.3877], ["O", "1a", 0.086, 0.7648, 0.1167], ["O", "1a", 0.2057, 0.8684, 0.8773], ["O", "1a", 0.2455, 0.3696, 0.7665], ["O", "1a", 0.3722, 0.7101, 0.3821], ["O", "1a", 0.3945, 0.7419, 0.6405], ["O", "1a", 0.5404, 0.0666, 0.2552], ["O", "1a", 0.5303, 0.5614, 0.1378], ["O", "1a", 0.6687, 0.7137, 0.91], ["O", "1a", 0.7429, 0.3962, 0.647], ["O", "1a", 0.8474, 0.5155, 0.409], ["O", "1a", 0.8608, 0.2183, 0.8847], ["O", "1a", 0.9308, 0.2539, 0.1519], ["O", "1a", 0.9165, 0.942, 0.6159]], "relaxed_in": "r²SCAN+U (U = 3 eV on Cu and 1 eV on V)", "starting_structure": "a calculated one from the Materials Project"}, "values": {"magnetic_order": "ferrimagnetic", "kind_of_order_is_decided_in_this_method": false, "net_moment_μB_per_formula_unit": 1.0, "magnetisation_T": 0.04, "site_moments_μB": {"Cu1": 0.72, "Cu2": -0.72, "Cu3": 0.72, "O1": -0.03, "O2": 0.04, "O3": 0.03, "O10": 0.04, "O11": 0.04, "O12": 0.06, "O13": 0.05, "O14": -0.04}, "list_of_orders": [{"order": "the ground state's order (spins opposed in all of the Cu2–Cu3 pairs at 2.98 Å, all at 3.23 Å, none of the Cu1–Cu3 pairs at 4.65 Å and all of the Cu2–Cu3 pairs at 4.81 Å)", "energy_meV_per_magnetic_atom": -4.6}, {"order": "spins opposed in all of the Cu2–Cu3 pairs at 2.98 Å, none at 3.23 Å, all of the Cu1–Cu3 pairs at 4.65 Å and none of the Cu2–Cu3 pairs at 4.81 Å", "energy_meV_per_magnetic_atom": -4.2}, {"order": "spins opposed in all of the Cu2–Cu3 pairs at 2.98 Å, all at 3.23 Å, none of the Cu1–Cu3 pairs at 4.65 Å and none of the Cu2–Cu3 pairs at 4.81 Å", "energy_meV_per_magnetic_atom": -3.4}, {"order": "parallel spins", "energy_meV_per_magnetic_atom": 0}]}, "ground_state": {"method": "r²SCAN+U", "program": "dft", "energy_above_hull_meV_per_atom": 1}, "notes_on_the_results": {"notes": ["By their coarse meshes of k-points, the list's energies can be several meV off.", "The magnetic order is undecided, since the lowest states are too close to rank with confidence. One of them has opposed spins and no net moment, and the values are for another. Spins are opposed in all of the Cu2–Cu3 pairs at 2.98 Å and in all at 3.23 Å.", "This is the lowest state found from 33 collinear starts. The list's distances and energies, per Cu, are from rougher runs with fewer k-points, on the structure relaxed from parallel spins. With the full k-points, and relaxed only where that promised a gain, this state lies 4.6 meV per Cu below parallel spins. Relaxing this order promised next to no gain, so its structure is the one to which the parallel start relaxed. The gap depends on the order: in r²SCAN+U and on the same k-points, another state, with opposed spins and no net moment, has a gap that is 0.07 eV wider. The list leaves out further states, from −3.4 up.", "The electrons with a U may settle in several states, and this is the lowest that a search found in this cell."]}}